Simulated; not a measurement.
{"formula": "KBiS2", "space_group": "R-3m", "property": "point defect", "of": {"defect": "interstitial S"}, "method": {"name": "HSE06 supercell at one k-point, with the atoms held where r²SCAN+rVV10 left them after a search in PBEsol, and corrected for its size", "program": "VASP 6.6.1, with our DFT code for the band gap and the permittivities, and pydefect 0.10.1 for the correction"}, "notes": ["Charges from +4 to −2 were calculated, in a supercell of 48 atoms whose images lie 11.3 Å apart. There, at one mean-value k-point, away from Γ, VASP relaxed 24 defect structures with PBEsol, and then, with r²SCAN+rVV10, the best at each charge that the defect held. A relaxation stops, often at its first step in the second functional, once it is predicted to gain under 4 meV more in the first or 8 meV in the second, and that gain is counted. One that runs out of steps may have up to 50 meV left. The size correction (after Kumagai and Oba) uses a static permittivity of 8 to 60 by axis.", "Only its likeliest places were calculated, so a lower one may have been missed. Only the nearest neighbours are listed, so longer bonds may be left out.", "The remaining notes are on the crystal's structure and ground state.", "Without spin–orbit coupling, the gap in r²SCAN+rVV10 of a compound of Pb, Bi or Po can be far wider than the real one, as it is in PbTe and Bi₂Te₃.", "With spin–orbit coupling a gap in r²SCAN+rVV10 is usually too narrow, so it needn't be nearer the real one than the gap without."], "caution": "The crystal's structure or ground state is in some doubt; see the notes after the results.", "values": {"host_band_gap_eV": 2.14, "stable_charges": [4, 2, 0], "further_charges_may_be_stable": true, "transition_levels": [{"charges": "+4/+2", "above_valence_band_eV": 0.4, "below_conduction_band_eV": 1.74}, {"charges": "+2/0", "above_valence_band_eV": 0.86, "below_conduction_band_eV": 1.28}]}, "structure": {"cell": {"a": 4.105, "c": 22.032}, "sites": [["K", "3a", 0, 0, 0], ["Bi", "3b", 0, 0, 0.5], ["S", "6c", 0, 0, 0.2382]], "relaxed_in": "r²SCAN+rVV10", "starting_structure": "a measured one from the Crystallography Open Database"}, "ground_state": {"method": "r²SCAN+rVV10", "program": "our DFT code", "energy_above_hull_meV_per_atom": 0, "magnetic_order": "none"}, "notes_on_the_results": {"notes": ["VASP then ran HSE06 on six of the defect's structures and on the perfect cell, with the atoms held. Those are the states that were stable in r²SCAN or might become so, and the hybrid hasn't tested any other charge. The valence-band top is the perfect cell's highest level, moved by r²SCAN's step from its k-point to the true top, and the gap of 2.1 eV is HSE06's by our DFT code. These values leave out spin–orbit coupling, which narrows the ground state's gap by 0.55 eV.", "As the Fermi level rises through the gap, the defect's charge goes from +4 to +2, then 0. (+4/+2) lies 0.40 eV above the valence-band top and 1.74 eV below the conduction-band bottom. It takes more than one electron at once (negative U), and there the charge +3 lies 0.11 eV higher. (+2/0) lies 0.86 eV above the valence-band top and 1.28 eV below the conduction-band bottom. It takes more than one electron at once (negative U), and there the charge +1 lies 0.18 eV higher. No negative state was found to be stable in the gap (though the crossing (0/−2) lies only 0.16 eV inside the conduction band).", "Counting from the valence-band top, the study from r²SCAN+rVV10's energies, in the same gap, has (+4/+3) at 0.24 eV; (+3/+2) at 0.30 eV; (+2/0) at 0.77 eV.", "At a charge of 0, it has 1 S at 2.04 Å, and one S atom has moved 0.8 Å away from it. At a charge of +2, it has 2 S at 2.08 Å. At a charge of +4, it has 3 S at 2.05 to 2.07 Å, and one Bi atom has moved 0.7 Å away from it.", "The search stops at a charge of +4, though the defect has more electrons to lose. So a level may be missing where the Fermi level is low. Not every starting structure settled in the search for a distortion that traps a hole at a charge of −2, so a lower state at a charge of −1 may have been missed.", "The remaining notes are on the crystal's structure and ground state.", "Learned potentials relaxed some other structures of this formula and put them higher, and DFT didn't calculate them, so one may still be lower."], "on_the_method": {"known_error": "This sort of defect wasn't checked systematically, but donors' levels deeper than 0.1 eV were 0.3 eV from measured ones on average, and anion vacancies' 0.5 eV."}}, "run_times": {"this_property": ["Our DFT code, r²SCAN single point, 2 runs (4 atoms): 4 s (100 k-points) and 6 s (392 k-points) on 4 vCPUs (AMD EPYC).", "Our DFT code, r²SCAN single point with band energies, 4 runs (4 atoms, 100 k-points): from 4 s (bands at 15 k-points) to 7 s (bands at 69 k-points) on 4 vCPUs (AMD EPYC), summing to 22 s.", "Our DFT code, HSE06 single point with band energies (4 atoms, 100 k-points, bands at 5 k-points): 34 s on 16 vCPUs (AMD EPYC).", "Our DFT code, r²SCAN single point with band energies (4 atoms, 196 k-points, bands at 4 k-points): 7 s on 4 vCPUs (AMD EPYC).", "Our DFT code, r²SCAN DFPT Γ-point phonons, permittivity and Born charges with their ground state (4 atoms, 196 k-points, further k-points of its own for the field's response): 22 s on 4 vCPUs (AMD EPYC).", "Our DFT code, r²SCAN DFPT Γ-point phonons with their ground state (4 atoms, 578 k-points): 13 s on 16 vCPUs (AMD EPYC).", "pydefect, finite-size charge corrections, 30 runs: 2 to 3 s each on 4 vCPUs, summing to 65 s.", "Its runs, timed or not, include those on the perfect crystal, and the semilocal search for the defect's structures."]}}